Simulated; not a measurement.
{"formula": "La2Ni4InGa", "space_group": "P-3m1", "property": "optical response and colour of a metal", "method": {"name": "r²SCAN", "program": "dft", "known_error": "In our tests on 21 metals, its reflectance near 633 nm missed the measured one by 4 percentage points in the median, but by 19 to 28 in copper, TiN and AuAl₂, and in an earlier test by 38 in VN."}, "notes": ["The spectrum is that of independent particles, without local fields or spin–orbit coupling. The free electrons' damping isn't calculated, but taken as 0.1 eV. The transitions between bands are smeared by 0.1 eV, and their lifetimes, which would smooth peaks and dips, are left out.", "A reflectance is a flat surface's at normal incidence, and the colour is that of its mirror reflection in daylight. They and ε are means over polarisations. The film is free-standing and has that mean ε, and the sunlight is AM1.5G. The sphere is far smaller than the wavelength, and a value for a range is a mean over photon energy. The dip is the lowest clear local minimum from 390 to 750 nm, and its place is only rough.", "r²SCAN misplaces the f levels of La, so the transitions from or to them are unreliable.", "The lowest plasmon is taken as the first energy at which ε₁ rises through zero with an ε₂ under 2, or under 5 if that zero is sharp. The strongest peak of energy loss can lie far higher. Over 8 eV ε₁ often grazes zero, so the plasmon can be many eV wide, and another zero could have counted. Its energy hasn't been tested against measurement."], "structure": {"cell": {"a": 4.321, "c": 9.49}, "sites": [["La", "2d", "1/3", "2/3", 0.255], ["Ni", "2d", "1/3", "2/3", 0.5402], ["Ni", "2d", "1/3", "2/3", 0.9508], ["In", "1a", 0, 0, 0], ["Ga", "1b", 0, 0, 0.5]], "relaxed_in": "r²SCAN", "starting_structure": "a calculated one from the Open Quantum Materials Database"}, "values": {"unscreened_plasma_energy_of_free_electrons_eV": 4.4, "least_unscreened_plasma_energy_over_polarisations_eV": 3.32, "polarisation_of_plasmon_and_onset": "across c", "lowest_plasmon_eV": 12.42, "interband_onset_eV": null, "reflectance_percent": {"450 nm": 44, "550 nm": 54, "633 nm": 57, "650 nm": 56}, "permittivity_at_633_nm": {"ε1": -3.7, "ε2": 19}, "dip_in_reflectance": {"wavelength_nm": 740, "reflectance_percent": 52}, "interband_ε2": {"0.5 eV": 45, "0.75 eV": 27, "1 eV": 24, "1.25 eV": 20, "1.5 eV": 16, "2 eV": 18, "3 eV": 11, "5 eV": 7.1}, "plasmonic_quality_−ε1/ε2_at_633_nm": 0.19, "colour_CIELAB": {"L*": 79, "a*": -1, "b*": 8, "C*": 8}, "sunlight_absorbed_by_an_opaque_piece_percent": 41, "daylight_through_a_10_nm_film_percent": 29, "width_of_hyperbolic_range_eV": 0.0, "absorption_of_a_small_sphere_in_water_um2_per_um3": {"400 to 700 nm": 21, "700 to 1350 nm": 6.5}, "mean_interband_ε2_from_800_to_2500_nm": 25}, "ground_state": {"method": "r²SCAN", "program": "dft", "energy_above_hull_meV_per_atom": 72, "magnetic_order": "none"}, "notes_on_the_results": {"notes": ["The free electrons' plasma energy is 4.40 eV (4.8 across c and 3.3 along c). The plasmon is given for light polarised across c, where the crystal conducts best. With the transitions between bands, the lowest plasmon lies at 12.42 eV, where that polarisation's ε₁ rises through zero and ε₂, with the free electrons' part, is 0.80.", "For light polarised across c, the ε₂ of the transitions between bands is already over 1 at 0.3 eV, the lowest energy that is looked at, so no onset is given. A clear window, in which it stays under 1 just above the plasmon, is looked for only where the plasmon lies under 5 eV.", "The absorption of a small sphere of it in water has no strong, clear peak between 0.5 and 5 eV, but rises to 70 μm² per μm³ by 5 eV. The sphere's plasmon needs ε₁ near −3.5 and a small ε₂.", "From 0.76 eV to 1.92 eV, ε₁ is negative for one polarisation and positive for another, and that is the widest of several such stretches. But to count as hyperbolic it has to be larger in size than ε₂ in both, and no such range is 0.05 eV wide. Within that stretch it comes nearest at 1.00 eV, where ε is −27 + 28i across c and 9.7 + 23i along c."]}, "run_times": {"this_property": ["r²SCAN single point with independent-particle optics (8 atoms, 500 k-points, 150 bands, k·p interpolation between the k-points): 83 s on 4 vCPUs (AMD EPYC)."]}}